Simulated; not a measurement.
{"formula": "Ba12Cl5F19", "space_group": "P-62m", "property": "Raman spectrum", "method": {"name": "harmonic modes at Γ, from force constants, Born charges and Raman tensors by perturbation theory in r²SCAN, with Placzek's formula for a powder's areas at 532 nm and 300 K, off resonance", "program": "The DFT code, with our own scripts for the modes, their symmetries and their areas", "known_error": "In our tests on 40 insulators, half of 110 measured Raman lines were met within 1.4%, and nine in ten within 7%; the line of largest area was the one that is measured strongest in 8 of 10 crystals (whose spectra we took from memory), and no efficiency was set against a measured one."}, "notes": ["Strongest means of largest area. Widths aren't calculated, and a narrow line may stand taller.", "Only a few kinds of bond are examined in naming a mode's motion, so it may also stretch others.", "Stability away from Γ wasn't calculated.", "The remaining notes are on the crystal's structure and ground state.", "The gap of a halide in r²SCAN is typically 25 to 35% too narrow, by our tests."], "structure": {"cell": {"a": 14.08, "c": 4.266}, "sites": [["Ba", "3f", 0.178, 0, 0], ["Ba", "3f", 0.6267, 0, 0], ["Ba", "6k", 0.1662, 0.4755, 0.5], ["Cl", "2c", "1/3", "2/3", 0], ["Cl", "3g", 0.8113, 0, 0.5], ["F", "1a", 0, 0, 0], ["F", "3f", 0.4386, 0, 0], ["F", "3g", 0.2797, 0, 0.5], ["F", "6j", 0.1823, 0.3759, 0], ["F", "6k", 0.1256, 0.6382, 0.5]], "relaxed_in": "r²SCAN", "starting_structure": "a calculated one from the Materials Project"}, "values": {"lines_allowed_by_symmetry": 46, "strongest_line_cm-1": 222, "strongest_line_percent_of_area": 20, "strongest_line_efficiency_1e-9_per_cm_per_sr": 13, "total_efficiency_1e-9_per_cm_per_sr": 66, "lines": [{"frequency_cm-1": 45, "symmetry": "E″", "area_percent_of_strongest": null, "kinetic_energy_and_motion": "Ba 82%, F 15%"}, {"frequency_cm-1": 49, "symmetry": "E″", "area_percent_of_strongest": null, "kinetic_energy_and_motion": "Ba 86%"}, {"frequency_cm-1": 55, "symmetry": "A1′", "area_percent_of_strongest": "<1", "kinetic_energy_and_motion": "Ba 84%"}, {"frequency_cm-1": 59, "symmetry": "E′", "area_percent_of_strongest": "<1", "kinetic_energy_and_motion": "Ba 81%"}, {"frequency_cm-1": 63, "symmetry": "E′", "area_percent_of_strongest": 1, "kinetic_energy_and_motion": "Ba 82%"}, {"frequency_cm-1": 66, "symmetry": "E″", "area_percent_of_strongest": 5, "kinetic_energy_and_motion": "Ba 81%, F 19%"}, {"frequency_cm-1": 76, "symmetry": "E″", "area_percent_of_strongest": 5, "kinetic_energy_and_motion": "Ba 95%"}, {"frequency_cm-1": 79, "symmetry": "E′", "area_percent_of_strongest": "<1", "kinetic_energy_and_motion": "Ba 89%"}, {"frequency_cm-1": 93, "symmetry": "E′", "area_percent_of_strongest": 9, "kinetic_energy_and_motion": "Ba 51%, F 41%"}, {"frequency_cm-1": 104, "symmetry": "E′", "area_percent_of_strongest": 4, "kinetic_energy_and_motion": "Ba 76%, Cl 16%"}, {"frequency_cm-1": 109, "symmetry": "E′", "area_percent_of_strongest": 22, "kinetic_energy_and_motion": "Ba 44%, F 30%, Cl 26%"}, {"frequency_cm-1": 110, "symmetry": "A1′", "area_percent_of_strongest": "<1", "kinetic_energy_and_motion": "Ba 80%"}, {"frequency_cm-1": 114, "symmetry": "E″", "area_percent_of_strongest": 10, "kinetic_energy_and_motion": "F 73%, Ba 25%"}, {"frequency_cm-1": 122, "symmetry": "A1′", "area_percent_of_strongest": 4, "kinetic_energy_and_motion": "Ba 87%"}, {"frequency_cm-1": 125, "symmetry": "E′", "area_percent_of_strongest": 4, "kinetic_energy_and_motion": "Cl 80%"}, {"frequency_cm-1": 127, "symmetry": "E′", "area_percent_of_strongest": 9, "kinetic_energy_and_motion": "Cl 78%, Ba 16%"}, {"frequency_cm-1": 127, "symmetry": "E″", "area_percent_of_strongest": "<1", "kinetic_energy_and_motion": "Cl 93%"}, {"frequency_cm-1": 132, "symmetry": "E′", "area_percent_of_strongest": 2, "kinetic_energy_and_motion": "Ba 67%, Cl 20%"}, {"frequency_cm-1": 135, "symmetry": "E′", "area_percent_of_strongest": 10, "kinetic_energy_and_motion": "Ba 44%, Cl 43%"}, {"frequency_cm-1": 137, "symmetry": "A1′", "area_percent_of_strongest": "<1", "kinetic_energy_and_motion": "Cl 68%, Ba 26%"}, {"frequency_cm-1": 143, "symmetry": "E′", "area_percent_of_strongest": 8, "kinetic_energy_and_motion": "Cl 59%, Ba 25%, F 16%"}, {"frequency_cm-1": 152, "symmetry": "E′", "area_percent_of_strongest": "<1", "kinetic_energy_and_motion": "Ba 71%, F 18%"}, {"frequency_cm-1": 163, "symmetry": "A1′", "area_percent_of_strongest": "<1", "kinetic_energy_and_motion": "Ba 77%, F 16%"}, {"frequency_cm-1": 189, "symmetry": "E″", "area_percent_of_strongest": 15, "kinetic_energy_and_motion": "F 98%; stretches Ba–F"}, {"frequency_cm-1": 190, "symmetry": "E′", "area_percent_of_strongest": 16, "kinetic_energy_and_motion": "F 86%; stretches Ba–F"}, {"frequency_cm-1": 192, "symmetry": "E″", "area_percent_of_strongest": 3, "kinetic_energy_and_motion": "F 92%; stretches Ba–F"}, {"frequency_cm-1": 193, "symmetry": "A1′", "area_percent_of_strongest": 4, "kinetic_energy_and_motion": "F 74%, Ba 25%; stretches Ba–F"}, {"frequency_cm-1": 201, "symmetry": "E′", "area_percent_of_strongest": 40, "kinetic_energy_and_motion": "F 89%; stretches Ba–F"}, {"frequency_cm-1": 215, "symmetry": "E′", "area_percent_of_strongest": 2, "kinetic_energy_and_motion": "F 93%; stretches Ba–F"}, {"frequency_cm-1": 221, "symmetry": "E′", "area_percent_of_strongest": 15, "kinetic_energy_and_motion": "F 93%; stretches Ba–F"}, {"frequency_cm-1": 222, "symmetry": "A1′", "area_percent_of_strongest": 100, "kinetic_energy_and_motion": "F 97%; stretches Ba–F"}, {"frequency_cm-1": 227, "symmetry": "E′", "area_percent_of_strongest": 2, "kinetic_energy_and_motion": "F 91%; stretches Ba–F"}, {"frequency_cm-1": 235, "symmetry": "A1′", "area_percent_of_strongest": 3, "kinetic_energy_and_motion": "F 98%; stretches Ba–F"}, {"frequency_cm-1": 237, "symmetry": "E″", "area_percent_of_strongest": 46, "kinetic_energy_and_motion": "F 94%; stretches Ba–F"}, {"frequency_cm-1": 240, "symmetry": "E″", "area_percent_of_strongest": 6, "kinetic_energy_and_motion": "F 95%; stretches Ba–F"}, {"frequency_cm-1": 243, "symmetry": "A1′", "area_percent_of_strongest": "<1", "kinetic_energy_and_motion": "F 98%; stretches Ba–F"}, {"frequency_cm-1": 247, "symmetry": "E′", "area_percent_of_strongest": 4, "kinetic_energy_and_motion": "F 95%; stretches Ba–F"}, {"frequency_cm-1": 251, "symmetry": "E′", "area_percent_of_strongest": 63, "kinetic_energy_and_motion": "F 93%; stretches Ba–F"}, {"frequency_cm-1": 262, "symmetry": "E′", "area_percent_of_strongest": 17, "kinetic_energy_and_motion": "F 90%; stretches Ba–F"}, {"frequency_cm-1": 278, "symmetry": "E″", "area_percent_of_strongest": 38, "kinetic_energy_and_motion": "F 94%; stretches Ba–F"}, {"frequency_cm-1": 288, "symmetry": "A1′", "area_percent_of_strongest": "<1", "kinetic_energy_and_motion": "F 93%; stretches Ba–F"}, {"frequency_cm-1": 289, "symmetry": "E′", "area_percent_of_strongest": 2, "kinetic_energy_and_motion": "F 96%; stretches Ba–F"}, {"frequency_cm-1": 297, "symmetry": "E′", "area_percent_of_strongest": "<1", "kinetic_energy_and_motion": "F 90%; stretches Ba–F"}, {"frequency_cm-1": 309, "symmetry": "E′", "area_percent_of_strongest": "<1", "kinetic_energy_and_motion": "F 88%; stretches Ba–F"}, {"frequency_cm-1": 335, "symmetry": "E′", "area_percent_of_strongest": 19, "kinetic_energy_and_motion": "F 89%; stretches Ba–F"}, {"frequency_cm-1": 337, "symmetry": "A1′", "area_percent_of_strongest": 1, "kinetic_energy_and_motion": "F 89%; stretches Ba–F"}], "optical_modes_by_where_symmetry_allows_them": {"Raman": "11A1′ + 11E″", "infrared": "9A2″", "Raman and infrared": "24E′", "neither Raman nor infrared": "4A1″ + 11A2′"}, "mean_electronic_permittivity": 2.61}, "ground_state": {"method": "r²SCAN", "program": "dft", "energy_above_hull_meV_per_atom": 5, "magnetic_order": "none"}, "notes_on_the_results": {"notes": ["Its lines under 50 cm⁻¹ aren't counted among the strongest, in the shares or in the efficiencies. They lie close to the laser's own line, and their areas go nearly as the inverse square of an unsure frequency. As calculated, and in percent of the strongest line above 50 cm⁻¹, those areas are 3 at 45 and 3 at 49 cm⁻¹.", "In the vibration at 222 cm⁻¹, with the largest move of an atom taken as 0.1 Å, the first-order changes of length include −0.05 to +0.06 Å for Ba–F (2.51 to 2.72 Å long, and changing most at 2.62).", "For the three strongest lines above 50 cm⁻¹, the sites with at least 15% of the kinetic energy are: F4 (57%) and F5 (25%) in the A1′ line at 222 cm⁻¹; F5 (39%), F3 (27%) and F4 (24%) in the E′ line at 251 cm⁻¹; F4 (77%) in the E″ line at 237 cm⁻¹. An element's sites are numbered in the structure's order.", "Polar modes are given at their transverse frequencies, with only the Raman area that is scattered within about 15 cm⁻¹ of those. Their longitudinal and oblique waves scatter at other frequencies, up to 350 cm⁻¹, and are left out of the lines, the total and the shares."]}, "run_times": {"this_property": ["r²SCAN DFPT Γ-point phonons, permittivity and Born charges with their ground state (36 atoms, 24 k-points, further k-points of its own for the field's response): 1.9 min on 16 vCPUs (AMD EPYC).", "r²SCAN DFPT Raman tensors and χ⁽²⁾ with their ground state (36 atoms, 16 k-points, 20-point k-mesh for the density and further k-points of its own for the field's response): 3.6 min on 16 vCPUs (Intel Xeon).", "Together these used 87 vCPU-minutes."]}}